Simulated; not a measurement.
{"formula": "Ce4CNH2", "space_group": "P2/m", "property": "orbital make-up of the electronic states", "method": {"name": "r²SCAN, with Löwdin's projections of the states", "program": "our DFT code", "known_error": "In our tests on 61 crystals, our DFT code and VASP agreed within 0.05 eV on a centre and 1 point on a share nine times in ten, but another choice of orbitals often changes a share by 10 to 60% of itself, and typically moves a centre by 0.1 eV, or by 0.3 for an early metal's d and 0.7 for a metal's p."}, "notes": ["Our DFT code projects the states on free atoms' orbitals, made orthogonal by Löwdin's method, and our own script averages over energy, so counts and shares are approximate.", "A shell's centre is the mean energy of the middle 80% of its filled states, over all its element's atoms, and its marks are the means around their 10% and 90% points. Its count includes its share of the bonds, so a formally empty shell has one too.", "What a shell has below the lowest energy that is counted, as in the 2s bands of N, O and F, is left out, so its count can be short.", "Energies are from the Fermi level, and states are counted down to −12 eV. A shell may have gaps between its marks, so its centre is a mean and needn't be a level. Weight in a distant band can pull a mark far out, and the centre too.", "Densities of states are of both spins, and are converged to about 5%, except beside narrow peaks and in dips. Those at the Fermi level are averaged over about 0.1 eV, so beside a steep edge they take in its tail.", "The rest of the states lies in shells that aren't named, such as most elements' outer s, or in no orbital, as between the atoms. Most metals' empty p shells aren't projected on, so their neighbours' counts and shares take in part of that weight.", "The d shell of Ce is wide enough to take in part of the neighbours' states, so its weight in the filled states and at the Fermi level can be too high.", "These states are calculated without spin–orbit coupling, which would split Ce 4f.", "The remaining notes are on the crystal's structure and ground state.", "r²SCAN leaves the 4f electron of trivalent Ce at the Fermi level, which can make an insulator a metal. A partly filled 4f shell has several states in r²SCAN, and a calculation can end in one that is up to 0.1 eV per atom above the lowest.", "r²SCAN can give a metal moments that are too large, or that the real one lacks, and can choose the wrong order."], "structure": {"cell": {"a": 6.23, "b": 3.605, "c": 6.465, "beta": 108.74}, "sites": [["Ce", "2m", 0.2591, 0, 0.769], ["Ce", "2n", 0.2469, 0.5, 0.2333], ["C", "1a", 0, 0, 0], ["N", "1e", 0.5, 0.5, 0], ["H", "1f", 0, 0.5, 0.5], ["H", "1g", 0.5, 0, 0.5]], "relaxed_in": "r²SCAN", "starting_structure": "a calculated one from the Alexandria database"}, "values": {"filled_shells": {"Ce 5d": {"electrons_per_atom": 2.0, "centre_eV": -2.33, "lower_mark_eV": -6.0, "upper_mark_eV": -0.4}, "Ce 4f": {"electrons_per_atom": 1.1, "centre_eV": -0.62, "lower_mark_eV": -2.6, "upper_mark_eV": 0.0}, "C 2p": {"electrons_per_atom": 2.9, "centre_eV": -2.03, "lower_mark_eV": -2.6, "upper_mark_eV": -1.5}, "N 2p": {"electrons_per_atom": 3.8, "centre_eV": -3.34, "lower_mark_eV": -3.9, "upper_mark_eV": -2.7}, "H 1s": {"electrons_per_atom": 1.2, "centre_eV": -4.85, "lower_mark_eV": -5.3, "upper_mark_eV": -2.7}}, "states_at_the_fermi_level_per_eV_per_atom": 0.98, "mean_states_per_eV_per_atom_in_ranges_from_the_fermi_level": {"−1.5 to 0 eV": 0.59, "−0.3 to 0 eV": 1.18, "0 to 0.3 eV": 1.05, "0 to 1.5 eV": 3.52}, "shares_at_the_fermi_level_percent": {"Ce 4f": 72, "Ce 5d": 23, "C 2p": 1, "N 2p": 1, "the rest": 3}, "states_at_the_fermi_level_per_eV_per_atom_of_its_element": {"Ce 5d": 0.45, "Ce 4f": 1.41, "C 2p": 0.097, "N 2p": 0.052, "H 1s": 0.002}}, "ground_state": {"method": "r²SCAN", "program": "our DFT code", "energy_above_hull_meV_per_atom": 13, "magnetic_order": "antiferromagnetic"}, "notes_on_the_results": {"notes": ["Within 1.5 eV of the Fermi level the density of states, per eV and atom and averaged over about 0.1 eV, is highest (6.60) at +1.20 eV. Within 1.5 eV of the Fermi level it is lowest (0.17) at −1.45 eV."]}, "run_times": {"this_property": ["Our DFT code, r²SCAN single point with density of states (16 atoms, 180 k-points, 1,188-point k-mesh for the density of states, spin-polarised): 1.9 min on 16 vCPUs (Intel Xeon)."]}}